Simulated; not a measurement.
{"material": "amorphous As₁₉Ge₁₁Se₇₀", "nominal_atomic_percent": {"As": 19.0, "Ge": 11.0, "Se": 70.0}, "how_its_cells_were_made": "A learned potential (a NEP) cooled 6 melts of about 100 atoms (starting temperature 1200 K) at 0.7 K/ps, under 0.3 GPa, and another, PET-MAD, annealed them. VASP, in r²SCAN+rVV10 without spin, then relaxed each glass's atoms and volume at 0 K. The melts were cooled under a load, which was chosen to bring six trial glasses near their measured densities. So fast a quench leaves more disorder than a real glass has, and the composition may really crystallise or unmix.", "cell": "Number 6 of 6. One cell's values scatter about the glass's.", "atoms_in_the_cell": {"As": 20, "Ge": 11, "Se": 72}, "structure": {"method": "A learned potential's quench, last relaxed in r²SCAN+rVV10 by our DFT code.", "cubic_cell_side_angstrom": 14.531, "positions_angstrom": {"As": [[13.26, 12.48, 9.16], [14.5, 4.98, 3.13], [8.84, 0.25, 11.61], [2.61, 0.87, 8.7], [6.6, 2.37, 3.12], [12.89, 13.13, 0.66], [10.07, 11.28, 3.39], [13.66, 9.13, 9.17], [2.8, 1.38, 12.31], [4.84, 9.4, 0.48], [2.92, 5.64, 12.43], [9.32, 13.84, 5.57], [10.99, 2.78, 10.04], [5.95, 7.42, 10.1], [9.1, 7.79, 11.81], [4.0, 10.08, 9.38], [12.88, 7.85, 13.21], [11.4, 14.3, 6.85], [5.72, 0.34, 10.54], [1.94, 11.4, 1.46]], "Ge": [[0.3, 5.58, 6.49], [3.65, 11.56, 6.52], [12.92, 9.76, 1.93], [5.5, 13.61, 4.31], [12.71, 1.53, 12.95], [7.29, 11.96, 1.34], [1.86, 9.77, 12.42], [5.72, 4.53, 0.04], [10.45, 5.19, 8.1], [8.28, 4.54, 5.26], [1.93, 4.08, 9.36]], "Se": [[2.37, 5.3, 0.24], [8.11, 0.34, 13.91], [11.48, 3.09, 7.65], [7.33, 13.07, 10.83], [9.48, 6.26, 4.07], [11.8, 4.48, 0.25], [0.44, 7.85, 11.97], [13.26, 4.46, 5.08], [8.06, 4.98, 14.51], [1.81, 13.07, 6.23], [1.23, 4.08, 11.66], [11.29, 14.42, 1.96], [13.2, 2.0, 10.65], [12.95, 10.75, 10.84], [4.95, 11.35, 4.56], [4.03, 2.66, 9.43], [10.72, 2.77, 13.57], [2.02, 3.9, 3.75], [9.27, 11.43, 5.64], [2.54, 5.03, 5.76], [0.62, 7.33, 3.56], [11.02, 5.21, 10.39], [0.09, 11.02, 3.01], [11.76, 11.0, 0.3], [1.93, 13.6, 3.97], [14.32, 5.59, 8.75], [1.51, 0.5, 14.23], [13.8, 10.86, 7.45], [7.58, 8.53, 13.52], [9.58, 2.62, 4.74], [12.81, 0.33, 3.69], [7.3, 8.92, 8.73], [3.15, 9.35, 7.22], [10.93, 12.78, 8.65], [5.12, 11.81, 0.43], [8.19, 10.03, 2.35], [5.92, 0.4, 6.25], [7.37, 13.8, 2.84], [4.76, 12.21, 8.5], [8.2, 9.8, 10.71], [4.37, 6.18, 1.11], [4.92, 4.21, 12.36], [8.43, 8.09, 5.15], [14.42, 2.17, 0.0], [2.8, 6.26, 8.73], [5.41, 2.4, 1.04], [0.91, 2.43, 7.98], [6.15, 4.5, 4.21], [5.15, 5.93, 8.41], [0.98, 11.5, 13.75], [9.01, 12.74, 14.4], [1.86, 10.78, 10.26], [6.42, 7.53, 5.92], [12.68, 13.02, 5.18], [7.8, 14.06, 7.4], [11.47, 9.36, 3.78], [4.1, 9.03, 12.73], [3.72, 0.55, 3.65], [7.85, 6.08, 10.75], [8.93, 2.69, 2.48], [12.27, 13.73, 12.93], [8.12, 4.84, 7.6], [7.4, 2.08, 11.02], [11.08, 7.27, 7.08], [2.79, 9.19, 1.71], [11.27, 8.58, 9.01], [4.67, 14.37, 12.63], [8.23, 7.15, 0.83], [1.53, 0.08, 10.75], [13.62, 7.72, 0.97], [0.01, 7.82, 5.76], [13.27, 5.44, 13.2]]}}, "density": {"method": "The volume that VASP's r²SCAN+rVV10 gave after the learned potential's quench.", "known_error": "It was about 4% under the measured density in 32 chalcogenide glasses and films.", "g_per_cm3": 4.32}, "thermal_conductivity": {"method": "Calculated by the harmonic theory of Allen and Feldman, in r²SCAN+rVV10 without spin, by our plane-wave PAW DFT code. That relaxed the cell's atoms again at its volume, to 0.003 eV/Å, and found its force constants by perturbation theory, at 300 eV and Γ. They were interpolated to 4×4×4 wavevectors. The long-ranged forces of the Born charges are left out in this cell, where the filled and empty levels at that k-point, which may be a defect's, lie within 0.5 eV, and the levels there are smeared by 0.05 eV. A mode's diffusivity sums its couplings to the others by the heat flux, and we gave that sum's delta function a Gaussian's standard deviation of 0.36 meV, which is four spacings of the lower half of the modes. The modes have Bose–Einstein statistics, and the structure is frozen at every temperature. Anharmonicity, the long free paths of sound waves, any electrons' heat and a film's interfaces are left out.", "known_error": "It usually reads low, and it failed its check on changes. For about 35 chalcogenide glasses and films at room temperature, it gave a median of about 0.75 of the measured value, and 0.6 to 1.15 for eight in ten. Most bulk selenides read about 0.7, as did Ge₂Sb₂Te₅, the best-measured film, while one laboratory's films and two Te-rich glasses mostly read high. It followed the changes among bulk Ge–Ga–Se glasses, but among like tellurides it did worse than assuming none. Other temperatures are unchecked, and many such glasses soften or crystallise below 600 K.", "cautions": ["Some of these results are doubtful; see the notes after them."], "at_300_k_w_per_m_k": 0.129, "along_x_y_and_z_at_300_k_w_per_m_k": [0.136, 0.111, 0.14], "by_temperature_w_per_m_k": {"100 K": 0.118, "150 K": 0.124, "200 K": 0.127, "250 K": 0.128, "300 K": 0.129, "400 K": 0.13, "500 K": 0.13, "600 K": 0.13}, "notes_on_the_results": {"cautions": ["In this cell, some interpolated modes away from Γ are imaginary, and are left out."]}}, "run_times": ["r²SCAN+rVV10 relaxation, perturbation theory and Allen–Feldman sums in our DFT code (103 atoms): 1,075 s on 16 vCPUs (AMD EPYC)."]}